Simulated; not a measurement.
{"formula": "Sc2Co3Ga5", "space_group": "Ibam", "property": "magnetic ground state among collinear orders", "method": {"name": "r²SCAN", "program": "dft", "known_error": "On metals of V to Ni other than oxides and halides in our tests, it told rightly whether a magnet has a net moment or is an antiferromagnet in 82 of 96, made strong magnets' net moments 14% too large on average, and gave moments to 13 of 22 that have no magnetic order. Its competing phases and elements may have used any of our builds. Put on one zero, their energies agreed within 0.13 meV per atom in nine of ten, but about one magnetic run in fifty ended in another state."}, "notes": ["The moments are spins alone, and a site's is that within a sphere whose radius is about 0.4 of its atom's shortest bond.", "A label such as Co1 counts that element's sites, in the structure's order.", "r²SCAN puts the magnetic metals Cr, Fe and Co too low in energy beside many of their compounds, so one that has been made can seem unstable, most of all where that element is among its competing phases.", "Plain r²SCAN's moments in the antiferromagnetic metals that we tested were about right where the measured ones are large, but 1 to 2 μB too high where those are about 2 μB or less. Plain r²SCAN also gives moments, small or large, to many metals that have no magnetic order."], "caution": "Some of these results are doubtful; see the notes after them.", "structure": {"cell": {"a": 9.236, "b": 12.36, "c": 5.236}, "sites": [["Sc", "8j", 0.2193, 0.3485, 0], ["Co", "4a", 0, 0, 0.25], ["Co", "8j", 0.0769, 0.6535, 0], ["Ga", "4b", 0.5, 0, 0.25], ["Ga", "8g", 0, 0.1991, 0.25], ["Ga", "8j", 0.1927, 0.0803, 0]], "relaxed_in": "r²SCAN", "starting_structure": "a calculated one from the Alexandria database"}, "values": {"magnetic_order": "antiferromagnetic", "kind_of_order_is_decided_in_this_method": true, "net_moment_μB_per_formula_unit": 0.0, "site_moments_μB": {"Co1": [0.87, -0.87]}, "list_of_orders": [{"order": "the ground state's order (spins opposed in none of the Co1–Co1 pairs at 2.62 Å and all at 7.71 Å)", "energy_meV_per_magnetic_atom": -4.1}, {"order": "spins opposed in none of the Co1–Co1 pairs at 2.62 Å and half at 7.71 Å", "energy_meV_per_magnetic_atom": -2.2}, {"order": "parallel spins", "energy_meV_per_magnetic_atom": 0}, {"order": "spins opposed in half of the Co1–Co1 pairs at 2.62 Å and half at 7.71 Å", "energy_meV_per_magnetic_atom": 30}, {"order": "spins opposed in all of the Co1–Co1 pairs at 2.62 Å and none at 7.71 Å (0.5 μB on Co)", "energy_meV_per_magnetic_atom": 45}]}, "ground_state": {"method": "r²SCAN", "program": "dft", "energy_above_hull_meV_per_atom": 47}, "notes_on_the_results": {"notes": ["By their coarse meshes of k-points, the list's energies can be several meV off.", "Spins are parallel out to 5.24 Å, and opposed in all of the Co1–Co1 pairs at 7.71 Å and in none at 7.85 Å. The spins form alternating (010) layers, 6.2 Å apart.", "This is the lowest state found from nine collinear starts. The list's distances and energies, per magnetic atom, are from rougher runs with fewer k-points, on the structure relaxed from parallel spins. With the full k-points, and relaxed only where that promised a gain, this state lies 5.1 meV per magnetic atom below parallel spins. Relaxing this order promised next to no gain, so its structure is the one to which the parallel start relaxed. The list leaves out further states, from +31 up. The atoms that count as magnetic here are 1/3 of the Co."]}}